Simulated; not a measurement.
{"formula": "Tl3U3NpS8", "space_group": "R-3m", "property": "Mössbauer parameters", "of": {"nucleus": "237Np"}, "method": {"name": "r²SCAN+rVV10", "program": "dft", "known_error": "In our tests its isomer shifts missed 6 measured ones by 6 mm/s on average, of a range of 92."}, "notes": ["The parameters are for atoms at rest. They are calculated with harder PAW data than usual. Velocities are for the γ ray of 59.54 keV. The coupling is eQVzz, for the ground level's tabulated quadrupole moment Q of +3886 mb (Stone, IAEA, INDC(NDS)-0833, 2021).", "The isomer shift is against NpAl₂, from the density at the nucleus by a straight line that is fitted to the measured shifts of 6 sites. So few sites, of which only one is in a metal, make the known error itself unsure. The one of Np(VI) was missed by 16 mm/s when it was left out of the fit. We haven't compared this nucleus's calculated couplings with measured ones.", "Spin–orbit coupling is left out, which can move the gradients at and beside Tl, U and Np. In our tests it moved some heavy elements' by next to nothing, and Bi's in Bi₂Se₃ by over half.", "The gradients are those of the magnetic state, whose order, uneven filling of the orbitals or slight distortion can give a site a gradient or an asymmetry that the structure's symmetry forbids.", "The remaining notes are on the crystal's structure and ground state.", "A partly filled 5f shell has several states in r²SCAN, and a calculation can end in one that is up to 0.1 eV per atom above the lowest, with another gap and another ranking of the magnetic orders.", "The ground state's moments on uranium and neptunium are the spins alone, without the orbital moments that spin–orbit coupling brings. The real moments on uranium and neptunium, and their order, may be quite different, or they may vanish.", "r²SCAN puts the filled 5f levels of uranium and neptunium too high and the empty ones too low, which can close a gap, and then makes its magnetic order unreliable.", "r²SCAN+rVV10 can give a metal moments that are too large, or that the real one lacks, and can choose the wrong order."], "caution": "The crystal's structure or ground state is in some doubt; see the notes after the results.", "values": {"sites": {"Np": {"isomer_shift_mm_per_s": 18, "quadrupole_coupling_mm_per_s": null}}}, "structure": {"cell": {"a": 8.159, "c": 22.149}, "sites": [["Tl", "9d", 0.5, 0, 0.5], ["U", "9e", 0.5, 0, 0], ["Np", "3a", 0, 0, 0], ["S", "6c", 0, 0, 0.2661], ["S", "18h", 0.1652, 0.8348, 0.6003]], "relaxed_in": "r²SCAN+rVV10", "starting_structure": "a calculated one from the Alexandria database"}, "ground_state": {"method": "r²SCAN+rVV10", "program": "dft", "energy_above_hull_meV_per_atom": 53, "magnetic_order": "ferromagnetic", "kind_of_order_is_decided_in_this_method": false}, "notes_on_the_results": {"notes": ["At Np the calculation gives a quadrupole coupling eQVzz of +38.50 mm/s, from Vzz = +19.7 along c and η = 0, with Vzz in 10²¹ V/m².", "No quadrupole coupling is given as a value, since the f shell may be partly filled, and this calculation can't be relied on for which of its orbitals are filled.", "No hyperfine field is given, since at Np it usually comes mostly from the 5f electrons' orbital moment, which needs spin–orbit coupling.", "The remaining notes are on the crystal's structure and ground state.", "The magnetic order is undecided, since the lowest states are too close to rank with confidence.", "Spin–orbit coupling takes the ground state's density of states at the Fermi level from 0.23 to 0.36 per eV per atom."]}, "run_times": {"this_property": ["r²SCAN+rVV10 single point with electric field gradients, 2 runs (15 atoms, spin-polarised, 800 eV cutoff): 11 min (6×6×6 k-mesh) and 17 min (448 k-points) on 16 vCPUs (Intel Xeon)."]}}